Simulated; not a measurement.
{"formula": "W2FeB2", "space_group": "P4/mbm", "property": "surface energy and work function", "of": {"face": "(2 0 1)", "termination": "B, with W at 0.17 Å beneath it as cut"}, "method": {"name": "r²SCAN on a slab", "program": "dft", "known_error": "In our r²SCAN tests on four faces of Fe and Ni, work functions were 0.25 to 1.0 eV too low, and Fe's mean surface energy matched measurement; other magnets' are untested."}, "notes": ["The slab was started in the crystal's magnetic order, and no other was tried at the face.", "The surface stress is rough: in our test on one face of a metal, it went from 0.8 to 1.9 N/m with the mesh and the thickness.", "The moments are sizes, for each element's outermost atoms, however deep those lie. Each is within a sphere whose radius is about 0.4 of its atom's shortest bond, so a change in that bond at the face changes the value by that alone.", "The slab is bare and stoichiometric. A learned potential (PET-OMat) chose its cut and starting positions, from which r²SCAN relaxed it. A reconstruction may have been missed, and no other thickness was tried.", "The values leave out spin–orbit coupling.", "The remaining notes are on the crystal's structure and ground state.", "r²SCAN can give a metal moments that are too large, or that the real one lacks, and can choose the wrong order."], "values": {"surface_energy_J_per_m2": 2.99, "work_function_eV": 4.91, "tensile_surface_stress_averaged_over_directions_N_per_m": 4.7, "outer_atoms_move_out_from_slab_middle_A": {"B": -0.04}, "moment_within_spheres_of_topmost_atoms_μB": {"Fe": 2.49}, "their_moment_within_spheres_in_the_crystal_μB": {"Fe": 2.39}}, "structure": {"cell": {"a": 5.785, "c": 3.143}, "sites": [["W", "4g", 0.1781, 0.6781, 0], ["Fe", "2b", 0, 0, 0.5], ["B", "4h", 0.3883, 0.8883, 0.5]], "relaxed_in": "r²SCAN", "starting_structure": "a calculated one from the Materials Project", "slab": {"atoms": 60, "thickness_A": 12.8, "surface_cell": {"a": 5.78, "b": 8.54, "gamma": 90.0}}}, "ground_state": {"method": "r²SCAN", "program": "dft", "energy_above_hull_meV_per_atom": 0, "magnetic_order": "antiferromagnetic"}, "notes_on_the_results": {"notes": ["The cut breaks 24.3 W–B (2.33 Å), 20.2 W–W (2.91 to 3.14 Å), 16.2 W–Fe (2.65 Å) and 8.1 Fe–B (2.34 Å) bonds per nm², for the two new faces together."]}, "run_times": {"this_property": ["The learned potential PET-OMat, first guess at the structure, which DFT may not use (20 atoms): 8 s on 4 vCPUs (AMD EPYC).", "The learned potential PET-OMat, screening and relaxations of candidate slabs, 4 runs: from 45 s (at most 96 atoms, 1 face) to 3.0 min (at most 140 atoms, 5 faces) on 16 vCPUs (AMD EPYC), summing to 7.9 min.", "r²SCAN relaxation in a fixed cell, 5 runs (spin-polarised, cell with vacuum, 6 steps): from 2.1 min (40 atoms, 42 k-points) to 6.3 min (80 atoms, 25 k-points) on 16 vCPUs (AMD EPYC), summing to 19 min.", "r²SCAN single point, 9 runs (spin-polarised): from 48 s (20 atoms, 1,080 k-points) to 5.4 min (80 atoms, 49 k-points, cell with vacuum) on 16 vCPUs (AMD EPYC), summing to 22 min.", "Together these used 13 vCPU-hours.", "These runs were for 5 cuts of its faces together."]}}